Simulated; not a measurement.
{"formula": "NiZn3", "space_group": "P6_3/mmc", "property": "optical response and colour of a metal", "method": {"name": "r²SCAN", "program": "dft", "known_error": "In our tests on 21 metals, its reflectance near 633 nm missed the measured one by 4 percentage points in the median, but by 19 to 28 in copper, TiN and AuAl₂, and in an earlier test by 38 in VN."}, "notes": ["The spectrum is that of independent particles, without local fields or spin–orbit coupling. The free electrons' damping isn't calculated, but taken as 0.1 eV. The transitions between bands are smeared by 0.1 eV, and their lifetimes, which would smooth peaks and dips, are left out.", "A reflectance is a flat surface's at normal incidence, and the colour is that of its mirror reflection in daylight. They and ε are means over polarisations. The film is free-standing and has that mean ε, and the sunlight is AM1.5G. The sphere is far smaller than the wavelength, and a value for a range is a mean over photon energy. The dip is the lowest clear local minimum from 390 to 750 nm, and its place is only rough.", "The lowest plasmon is taken as the first energy at which ε₁ rises through zero with an ε₂ under 2, or under 5 if that zero is sharp. The strongest peak of energy loss can lie far higher. Over 8 eV ε₁ often grazes zero, so the plasmon can be many eV wide, and another zero could have counted. Its energy hasn't been tested against measurement."], "structure": {"cell": {"a": 5.243, "c": 4.224}, "sites": [["Ni", "2c", "1/3", "2/3", 0.25], ["Zn", "6h", 0.8295, 0.659, 0.25]], "relaxed_in": "r²SCAN", "starting_structure": "a calculated one from the Open Quantum Materials Database"}, "values": {"unscreened_plasma_energy_of_free_electrons_eV": 7.42, "least_unscreened_plasma_energy_over_polarisations_eV": 6.94, "polarisation_of_plasmon_and_onset": "along c", "lowest_plasmon_eV": 12.53, "interband_onset_eV": null, "reflectance_percent": {"450 nm": 52, "550 nm": 35, "633 nm": 57, "650 nm": 60}, "permittivity_at_633_nm": {"ε1": -5.2, "ε2": 8.7}, "dip_in_reflectance": {"wavelength_nm": 540, "reflectance_percent": 35}, "interband_ε2": {"0.5 eV": 35, "0.75 eV": 40, "1 eV": 17, "1.25 eV": 7.7, "1.5 eV": 7.3, "2 eV": 7.7, "3 eV": 25, "5 eV": 9.8}, "plasmonic_quality_−ε1/ε2_at_633_nm": 0.6, "colour_CIELAB": {"L*": 70, "a*": 19, "b*": -11, "C*": 22}, "sunlight_absorbed_by_an_opaque_piece_percent": 31, "daylight_through_a_10_nm_film_percent": 44, "width_of_hyperbolic_range_eV": 0.0, "absorption_of_a_small_sphere_in_water_um2_per_um3": {"400 to 700 nm": 16, "700 to 1350 nm": 4.5}, "mean_interband_ε2_from_800_to_2500_nm": 21}, "ground_state": {"method": "r²SCAN", "program": "dft", "energy_above_hull_meV_per_atom": 34, "magnetic_order": "none"}, "notes_on_the_results": {"notes": ["The free electrons' plasma energy is 7.42 eV (6.9 across c and 8.3 along c). The plasmon is given for light polarised along c, where the crystal conducts best. That polarisation's ε₁ first rises through zero at 2.40 eV, but with an ε₂ of 12 that is too damped to count as a plasmon. The lowest zero that is sharp, or has little loss, is the plasmon at 12.53 eV.", "Up to 8 eV, the mean ε₂ of the transitions between bands has local peaks of 26 at 3.0 eV and 10 at 4.8 eV. For light polarised along c, the ε₂ of the transitions between bands is already over 1 at 0.3 eV, the lowest energy that is looked at, so no onset is given. A clear window, in which it stays under 1 just above the plasmon, is looked for only where the plasmon lies under 5 eV.", "At 633 nm, depending on the polarisation, it reflects 56% across c and 58% along c, a contrast of 2 points.", "Between 0.5 and 5 eV, a small sphere of it in water absorbs with its most prominent peak at 2.04 eV, where its cross-section for each volume is 29 μm² per μm³ and ε is −2.5 + 6.2i for the polarisation that absorbs most. By 5 eV that cross-section has risen further, to 54. The sphere's plasmon needs ε₁ near −3.5 and a small ε₂.", "From 2.14 eV to 2.40 eV, ε₁ is negative for one polarisation and positive for another, and that is the widest of several such stretches. But to count as hyperbolic it has to be larger in size than ε₂ in both, and no such range is 0.05 eV wide. Within that stretch it comes nearest at 2.19 eV, where ε is 1.5 + 6.2i across c and −2.6 + 12i along c."]}, "run_times": {"this_property": ["r²SCAN single point with independent-particle optics (8 atoms, 810 k-points, 99 bands, k·p interpolation between the k-points): 76 s on 4 vCPUs (AMD EPYC)."]}}